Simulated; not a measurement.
{"formula": "Cs2TlSb2Cl9", "space_group": "P-3m1", "property": "orbital make-up of the electronic states", "method": {"name": "r²SCAN+rVV10, with Löwdin's projections of the states", "program": "our DFT code", "known_error": "In our tests on 61 crystals, our DFT code and VASP agreed within 0.05 eV on a centre and 1 point on a share nine times in ten, but another choice of orbitals often changes a share by 10 to 60% of itself, and typically moves a centre by 0.1 eV, or by 0.3 for an early metal's d and 0.7 for a metal's p."}, "notes": ["Our DFT code projects the states on free atoms' orbitals, made orthogonal by Löwdin's method, and our own script averages over energy, so counts and shares are approximate.", "A shell's centre is the mean energy of the middle 80% of its filled states, over all its element's atoms, and its marks are the means around their 10% and 90% points. Its count includes its share of the bonds, so a formally empty shell has one too.", "Energies are from the valence-band top, and states are counted down to −17 eV. A shell may have gaps between its marks, so its centre is a mean and needn't be a level. Weight in a distant band can pull a mark far out, and the centre too.", "The shares of the highest filled and the lowest empty state are means over any states that are degenerate with them. Those within 0.3 eV can differ, since a flatter band nearby can outweigh that state.", "The rest of the states lies in shells that aren't named, such as most elements' outer s, or in no orbital, as between the atoms. Most metals' empty p shells aren't projected on, so their neighbours' counts and shares take in part of that weight.", "The empty d shell of Cs isn't projected on, so the other atoms' shares take in part of that weight.", "These states are calculated without spin–orbit coupling, which would split Cs 5p, Sb 5p and Tl 6p.", "The remaining notes are on the crystal's structure and ground state.", "Without spin–orbit coupling, the gap in r²SCAN+rVV10 of a halide of Tl or Pb is typically about 10% too narrow.", "With spin–orbit coupling a gap in r²SCAN+rVV10 is usually too narrow, so it needn't be nearer the real one than the gap without."], "values": {"filled_shells": {"Cs 5p": {"electrons_per_atom": 6.0, "centre_eV": -7.69, "lower_mark_eV": -7.8, "upper_mark_eV": -7.5}, "Tl 6s": {"electrons_per_atom": 2.0, "centre_eV": -4.95, "lower_mark_eV": -5.4, "upper_mark_eV": -2.8}, "Tl 6p": {"electrons_per_atom": 0.5, "centre_eV": null, "lower_mark_eV": null, "upper_mark_eV": -2.7}, "Sb 5s": {"electrons_per_atom": 1.9, "centre_eV": -7.71, "lower_mark_eV": -13.3, "upper_mark_eV": -0.6}, "Sb 5p": {"electrons_per_atom": 2.0, "centre_eV": null, "lower_mark_eV": null, "upper_mark_eV": -3.2}, "Cl 3p": {"electrons_per_atom": 5.5, "centre_eV": -3.02, "lower_mark_eV": -5.0, "upper_mark_eV": -2.0}}, "shares_within_0.3_eV_of_the_valence_band_top_percent": {"Cl 3p": 68, "Sb 5s": 29, "Sb 5p": 2, "the rest": 2}, "shares_within_0.3_eV_of_the_conduction_band_bottom_percent": {"Sb 5p": 64, "Cl 3p": 22, "Tl 6p": 1, "Sb 5s": 1, "the rest": 12}, "shares_of_the_highest_filled_state_percent": {"Cl 3p": 68, "Sb 5s": 30, "the rest": 1}, "shares_of_the_lowest_empty_state_percent": {"Sb 5p": 65, "Cl 3p": 20, "Tl 6p": 2, "the rest": 13}}, "structure": {"cell": {"a": 7.386, "c": 9.246}, "sites": [["Cs", "2d", "1/3", "2/3", 0.3327], ["Tl", "1a", 0, 0, 0], ["Sb", "2d", "1/3", "2/3", 0.8094], ["Cl", "3e", 0.5, 0, 0], ["Cl", "6i", 0.1675, 0.8325, 0.6639]], "relaxed_in": "r²SCAN+rVV10", "starting_structure": "a calculated one, made by putting other elements into a structure from the Materials Project or the Crystallography Open Database and relaxing it with the learned potential PET-OMat"}, "ground_state": {"method": "r²SCAN+rVV10", "program": "our DFT code", "energy_above_hull_meV_per_atom": 18, "magnetic_order": "none"}, "notes_on_the_results": {"notes": ["Part of Tl 6p lies far down, among the s bands, which pull its lower mark down to −15.7 eV, and can pull its centre too, which comes out at −5.41 eV, so neither is given as a value.", "Part of Sb 5p lies far down, among the s bands, which pull its lower mark down to −15.4 eV, and can pull its centre too, which comes out at −6.19 eV, so neither is given as a value.", "The highest energy at which Cs 5p holds most of the states is −7.60 eV, and the next band begins 2.05 eV above that."]}, "run_times": {"this_property": ["Our DFT code, r²SCAN+rVV10 single point with density of states (14 atoms, 48 k-points, 486-point k-mesh for the density of states): 11 s on 16 vCPUs (AMD EPYC)."]}}